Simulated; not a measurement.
{"series": "TiBr2* → TiBr* + Br*, on the clean faces of conductors", "what_changes": "the face", "about": "These values are gathered from the members' own records, and the series may have further members that aren't given here. A pair of members is compared in the methods that have both. The methods disagree on it if two put it in opposite orders, each by more than any stated margin, and it's otherwise too close to tell if one is within that margin. Signs are counted likewise. A percentage is null where the mean size is within the margin. Agreement between methods doesn't show that they're right.", "quantities": [{"quantity": "the reaction's energy, in eV", "methods_and_checks": ["Plane-wave PAW DFT. rev-vdW-DF2 made the structures and vibrations, from starts that learned potentials proposed, and r²SCAN+rVV10, optB88-vdW and RPBE are single points on those structures. optB88-vdW is close kin to rev-vdW-DF2, so their agreement shows little, and RPBE has no dispersion, so it binds large fragments too weakly. A star marks what is adsorbed. Each fragment is alone in its cell on a clean face, where a film that grows is crowded and rough. Energies are electronic, with no zero-point energy unless they say so. Against 9 binding energies of H, O and small molecules on Ru, Rh and Ir, derived from measurements, the mean absolute error was 0.33 eV (29% of the mean size) in rev-vdW-DF2, 0.49 (43%) in r²SCAN+rVV10, 0.33 (29%) in optB88-vdW and 0.29 (25%) in RPBE. In rev-vdW-DF2, all of them were too strong. RPBE's error is mostly that of NH₃ and two alkanes, which it binds too weakly or not at all. In rev-vdW-DF2, 7 differences between them of over 0.2 eV (0.61 on average) were 25% off, and 100% had the right sign. So rev-vdW-DF2 missed our pass mark (0.2 eV and 25%, with differences under 50% off and 85% right in sign). Trends between faces are barely tested. No measured case had a halogen, a precursor or a large ligand, or was on Mo or a compound. In all 26 whole reactions that were checked against tabulated enthalpies (of metal halides, carbonyls and RuO₄), all four methods put the way from the gaseous precursor to the film too far uphill, by a mean 1.6 to 1.9 eV a molecule (47% to 57% of the mean size). Their spread doesn't show this error, and how it's shared among the steps is unknown."], "members": [{"member": "Al₃Ti(110)", "note": "TiBr* had the program's warning on its electronic state: unconfirmed state.", "rev-vdW-DF2": 0.6, "r²SCAN+rVV10": 0.54, "optB88-vdW": 0.59, "RPBE": 0.37}, {"member": "C49-TiSi₂(021)", "rev-vdW-DF2": -0.33, "r²SCAN+rVV10": -0.36, "optB88-vdW": -0.31, "RPBE": -0.35}, {"member": "C54-TiSi₂(111)", "rev-vdW-DF2": 0.16, "r²SCAN+rVV10": 0.17, "optB88-vdW": 0.17, "RPBE": 0.02}, {"member": "C54-TiSi₂(131)", "rev-vdW-DF2": 0.76, "r²SCAN+rVV10": 0.83, "optB88-vdW": 0.75, "RPBE": 0.72}, {"member": "TiN(100)", "rev-vdW-DF2": 1.37, "r²SCAN+rVV10": 1.21, "optB88-vdW": 1.32, "RPBE": 1.19}, {"member": "TiSi(210)", "rev-vdW-DF2": 1.06, "r²SCAN+rVV10": 0.96, "optB88-vdW": 1.02, "RPBE": 0.96}, {"member": "γ-TiAl(110)", "note": "TiBr2* has a moment, but r²SCAN+rVV10 would make the whole slab a magnet. So that method ran without spin, and its energy includes rev-vdW-DF2's change with spin, of -0.02 eV. TiBr2* has a moment in RPBE that differs from rev-vdW-DF2's by over 2 μB, so that energy may include the slab's own magnetism. TiBr* has a moment, but r²SCAN+rVV10 would make the whole slab a magnet. So that method ran without spin, and its energy includes rev-vdW-DF2's change with spin, of -0.04 eV.", "rev-vdW-DF2": 0.72, "r²SCAN+rVV10": 0.85, "optB88-vdW": 0.72, "RPBE": 0.69}], "agreement": {"margin": 0.05, "all methods but RPBE": {"on_each_member's_sign": {"agree": 7, "disagree": 0}, "on_each_pair's_order": {"agree": 20, "disagree": 0, "too_close_to_tell": 1}}, "all methods": {"on_each_member's_sign": {"agree": 6, "disagree": 0, "too_close_to_tell": 1}, "on_each_pair's_order": {"agree": 20, "disagree": 0, "too_close_to_tell": 1}}, "r²SCAN+rVV10 against rev-vdW-DF2": {"on_each_member's_sign": {"agree": 7, "disagree": 0}, "on_each_pair's_order": {"agree": 20, "disagree": 0, "too_close_to_tell": 1}, "mean_difference": -0.02, "mean_absolute_difference_as_percent_of_the_mean_size": 11.2, "mean_absolute_difference_in_changes_between_members_as_percent_of_their_mean_size": 18.1}, "optB88-vdW against rev-vdW-DF2": {"on_each_member's_sign": {"agree": 7, "disagree": 0}, "on_each_pair's_order": {"agree": 20, "disagree": 0, "too_close_to_tell": 1}, "mean_difference": -0.0114, "mean_absolute_difference_as_percent_of_the_mean_size": 2.8, "mean_absolute_difference_in_changes_between_members_as_percent_of_their_mean_size": 4.5}, "RPBE against rev-vdW-DF2": {"on_each_member's_sign": {"agree": 6, "disagree": 0, "too_close_to_tell": 1}, "on_each_pair's_order": {"agree": 20, "disagree": 0, "too_close_to_tell": 1}, "mean_difference": -0.106, "mean_absolute_difference_as_percent_of_the_mean_size": 14.8, "mean_absolute_difference_in_changes_between_members_as_percent_of_their_mean_size": 14.6}}}, {"quantity": "the barrier, as the rise from the reactants to the highest of them, the top and the products, in eV", "methods_and_checks": ["Plane-wave PAW DFT. rev-vdW-DF2 made the structures and vibrations, from starts that learned potentials proposed, and r²SCAN+rVV10, optB88-vdW and RPBE are single points on those structures. optB88-vdW is close kin to rev-vdW-DF2, so their agreement shows little, and RPBE has no dispersion, so it binds large fragments too weakly. A star marks what is adsorbed. Each fragment is alone in its cell on a clean face, where a film that grows is crowded and rough. Energies are electronic, with no zero-point energy unless they say so. Against 15 barriers of small molecules on Ru, Rh, Ir and NiAl, derived from measurements (three are those of functionals that match molecular beams, one of them RPBE), the mean absolute error was 0.41 eV (46% of the mean size) in rev-vdW-DF2, 0.50 (55%) in r²SCAN+rVV10, 0.35 (39%) in optB88-vdW and 0.16 (18%) in RPBE. On average rev-vdW-DF2 put the 7 from the gas 0.56 eV (77%) too low, the 5 splittings on the surface 0.29 eV (31%) too low and the 3 recombinations 0.28 eV (22%) too high. In rev-vdW-DF2, 29 differences between them of over 0.2 eV (0.87 on average) were 58% off, and 86% had the right sign. So rev-vdW-DF2 missed our pass mark (0.2 eV and 25%, with differences under 50% off and 85% right in sign). RPBE met it. Trends between faces are barely tested. No measured case had a halogen, a precursor or a large ligand, or was on Mo or a silicide. In all 26 whole reactions that were checked against tabulated enthalpies (of metal halides, carbonyls and RuO₄), all four methods put the way from the gaseous precursor to the film too far uphill, by a mean 1.6 to 1.9 eV a molecule (47% to 57% of the mean size). Their spread doesn't show this error, and how it's shared among the steps is unknown."], "members": [{"member": "Al₃Ti(110)", "note": "TiBr* had the program's warning on its electronic state: unconfirmed state. The top had the program's warning on its electronic state: unconfirmed state.", "rev-vdW-DF2": 0.73, "r²SCAN+rVV10": 0.68, "optB88-vdW": 0.72, "RPBE": 0.55}, {"member": "C49-TiSi₂(021)", "rev-vdW-DF2": 0.28, "r²SCAN+rVV10": 0.19, "optB88-vdW": 0.25, "RPBE": 0.02}, {"member": "C54-TiSi₂(111)", "rev-vdW-DF2": 0.33, "r²SCAN+rVV10": 0.39, "optB88-vdW": 0.33, "RPBE": 0.28}, {"member": "C54-TiSi₂(131)", "note": "On a rigid slab the saddle has no imaginary mode, so its lowest one is left out of the rates.", "rev-vdW-DF2": 0.95, "r²SCAN+rVV10": 1.04, "optB88-vdW": 0.96, "RPBE": 0.97}, {"member": "TiN(100)", "rev-vdW-DF2": 1.45, "r²SCAN+rVV10": 1.35, "optB88-vdW": 1.41, "RPBE": 1.35}, {"member": "TiSi(210)", "note": "On a rigid slab the saddle has no imaginary mode, so its lowest one is left out of the rates.", "rev-vdW-DF2": 1.06, "r²SCAN+rVV10": 0.96, "optB88-vdW": 1.02, "RPBE": 0.96}, {"member": "γ-TiAl(110)", "note": "TiBr2* has a moment, but r²SCAN+rVV10 would make the whole slab a magnet. So that method ran without spin, and its energy includes rev-vdW-DF2's change with spin, of -0.02 eV. TiBr2* has a moment in RPBE that differs from rev-vdW-DF2's by over 2 μB, so that energy may include the slab's own magnetism. TiBr* has a moment, but r²SCAN+rVV10 would make the whole slab a magnet. So that method ran without spin, and its energy includes rev-vdW-DF2's change with spin, of -0.04 eV. The top has a moment, but r²SCAN+rVV10 would make the whole slab a magnet. So that method ran without spin, and its energy includes rev-vdW-DF2's change with spin, of -0.05 eV.", "rev-vdW-DF2": 0.82, "r²SCAN+rVV10": 0.96, "optB88-vdW": 0.8, "RPBE": 0.77}], "agreement": {"margin": 0.05, "all methods but RPBE": {"on_each_member's_sign": {"agree": 7, "disagree": 0}, "on_each_pair's_order": {"agree": 18, "disagree": 1, "too_close_to_tell": 2}}, "all methods": {"on_each_member's_sign": {"agree": 6, "disagree": 0, "too_close_to_tell": 1}, "on_each_pair's_order": {"agree": 18, "disagree": 1, "too_close_to_tell": 2}}, "r²SCAN+rVV10 against rev-vdW-DF2": {"on_each_member's_sign": {"agree": 7, "disagree": 0}, "on_each_pair's_order": {"agree": 18, "disagree": 1, "too_close_to_tell": 2}, "mean_difference": -0.00714, "mean_absolute_difference_as_percent_of_the_mean_size": 11.2, "mean_absolute_difference_in_changes_between_members_as_percent_of_their_mean_size": 24.1}, "optB88-vdW against rev-vdW-DF2": {"on_each_member's_sign": {"agree": 7, "disagree": 0}, "on_each_pair's_order": {"agree": 20, "disagree": 0, "too_close_to_tell": 1}, "mean_difference": -0.0186, "mean_absolute_difference_as_percent_of_the_mean_size": 2.7, "mean_absolute_difference_in_changes_between_members_as_percent_of_their_mean_size": 4.8}, "RPBE against rev-vdW-DF2": {"on_each_member's_sign": {"agree": 6, "disagree": 0, "too_close_to_tell": 1}, "on_each_pair's_order": {"agree": 19, "disagree": 0, "too_close_to_tell": 2}, "mean_difference": -0.103, "mean_absolute_difference_as_percent_of_the_mean_size": 13.5, "mean_absolute_difference_in_changes_between_members_as_percent_of_their_mean_size": 22.2}}}]}